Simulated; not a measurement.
{"formula": "La21Mn8C12Sb7", "space_group": "Fm-3m", "property": "Mössbauer parameters", "of": {"nucleus": "121Sb"}, "method": {"name": "r²SCAN", "program": "dft", "known_error": "In our tests its isomer shifts missed 16 measured ones by 0.5 mm/s on average, and its quadrupole couplings missed 83 measured ones of various elements, three of them Sb's, by 10% in the median."}, "notes": ["The parameters are for atoms at rest. Velocities are for the γ ray of 37.13 keV. The coupling is eQVzz, for the ground level's tabulated quadrupole moment Q of −543 mb (Stone, IAEA, INDC(NDS)-0833, 2021). A site's number counts its element's sites in the structure's order.", "The hyperfine field rests on the calculated magnetic order, leaves out its orbital and dipolar parts, and isn't given as a value. At Sb in Pd₂MnSb it was 15% too large (Phys. Rev. C 13, OSTI 7362589).", "The isomer shift is against InSb, from the density at the nucleus by a straight line that is fitted to the measured shifts of 16 sites. In our tests that line put InSb itself at +0.47 mm/s, and not at zero. How well it ranks similar crystals hasn't been tested.", "Spin–orbit coupling is left out, which can move the gradients at and beside Sb. In our tests it moved some heavy elements' by next to nothing, and Bi's in Bi₂Se₃ by over half.", "The gradients are those of the magnetic state, whose order, uneven filling of the orbitals or slight distortion can give a site a gradient or an asymmetry that the structure's symmetry forbids.", "A range runs over a site's atoms, which the magnetic state makes differ.", "The remaining notes are on the crystal's structure and ground state.", "r²SCAN can give a metal moments that are too large, or that the real one lacks, and can choose the wrong order."], "caution": "The crystal's structure or ground state is in some doubt; see the notes after the results.", "values": {"sites": {"Sb1": {"isomer_shift_mm_per_s": 0.65, "quadrupole_coupling_mm_per_s": 0.64, "Vzz_1e21_V_per_m2": -1.47, "asymmetry": 0, "Vzz_axis": "along ⟨100⟩", "contact_hyperfine_field_T": null}, "Sb2": {"isomer_shift_mm_per_s": 1.47, "quadrupole_coupling_mm_per_s": {"from": -1.14, "to": -0.52}, "Vzz_1e21_V_per_m2": {"from": 1.2, "to": 2.59}, "asymmetry": {"from": 0.0, "to": 0.27}, "Vzz_axis": "along ⟨100⟩ (towards a neighbouring La)", "contact_hyperfine_field_T": null}}, "mean_isomer_shift_mm_per_s": 1.36}, "structure": {"cell": {"a": 16.609}, "sites": [["La", "4a", 0, 0, 0], ["La", "32f", 0.1369, 0.1369, 0.1369], ["La", "48i", 0.5, 0.1702, 0.1702], ["Mn", "32f", 0.3065, 0.3065, 0.3065], ["C", "48g", 0.1043, 0.25, 0.25], ["Sb", "4b", 0.5, 0.5, 0.5], ["Sb", "24e", 0.2065, 0, 0]], "relaxed_in": "r²SCAN", "starting_structure": "a measured one from the Crystallography Open Database"}, "ground_state": {"method": "r²SCAN", "program": "dft", "energy_above_hull_meV_per_atom": 0, "magnetic_order": "antiferromagnetic"}, "notes_on_the_results": {"notes": ["At Sb1 the calculation gives a contact hyperfine field of zero.", "At Sb2 the calculation gives a contact hyperfine field of size 0.0 to 0.9 T.", "By Löwdin's projections, Sb1's valence shell holds 1.72 s and 4.12 p electrons, of which the p orbital along the axis of Vzz holds 1.38 electrons, and the two across it 1.37 each on average; Sb2's valence shell holds 1.54 s and 3.96 p electrons, of which the p orbital along the axis of Vzz holds 1.32 electrons, and the two across it 1.32 each on average. These counts move charge from anions to cations, so they compare only between sites with like neighbours, and to about 0.03 electron. In our tests an imbalance of under 0.2 electron followed the gradient poorly. In a few test crystals an s electron was worth about −19 mm/s of shift, and a p electron +1.", "The structure's symmetry would allow no gradient at Sb1, but the magnetic order, or a distortion too slight to be shown, breaks that symmetry.", "The remaining notes are on the crystal's structure and ground state.", "In its magnetic order, a distortion strains the crystal by up to 0.3% and shifts atoms by up to 0.04 Å, which is averaged out in the structure that is given."]}, "run_times": {"this_property": ["r²SCAN single point with electric field gradients, 2 runs (48 atoms, spin-polarised): 6.3 min (75 k-points) and 12 min (5×5×5 k-mesh) on 16 vCPUs (AMD EPYC).", "r²SCAN single point (48 atoms, 75 k-points, spin-polarised): 8.0 min on 16 vCPUs (AMD EPYC).", "Together these used 7.1 vCPU-hours."]}}